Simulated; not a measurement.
{"formula": "C3H4BN2Cl3", "space_group": "P-1", "property": "point defect", "of": {"defect": "Cl vacancy", "site": ["Cl", "2i", 0.2551, 0.251, 0.9363]}, "method": {"name": "DD-RSH-CAM supercell at one k-point, with the atoms held where r²SCAN+rVV10 left them after a search in PBEsol, and corrected for its size", "program": "VASP 6.6.1, with our DFT code for the band gap and the permittivities, and pydefect 0.10.1 for the correction", "known_error": "Seven anion vacancies' levels were 0.2 eV from measured ones on average."}, "notes": ["Charges from +3 to −1 were calculated, in a supercell of 78 atoms whose images lie 10.6 Å apart. There, at one mean-value k-point, away from Γ, VASP relaxed eleven defect structures with PBEsol, and then, with r²SCAN+rVV10, the best at each charge that the defect held. A relaxation stops, often at its first step in the second functional, once it is predicted to gain under 4 meV more in the first or 8 meV in the second, and that gain is counted. One that runs out of steps may have up to 50 meV left. The size correction (after Kumagai and Oba) uses a static permittivity of 3.2 to 4.1 by axis. Of two sites it is on the one that is lowest at a charge of +1, by 0.17 eV in PBEsol. Its other charges were started only there, and on another site its levels may differ.", "Only the nearest neighbours are listed, so longer bonds may be left out.", "The remaining notes are on the crystal's structure and ground state.", "In a crystal of molecules, the gap in r²SCAN+rVV10 was typically 35 to 45% narrower than by G₀W₀ in our tests."], "caution": "Some of these results are doubtful; see the notes after them.", "structure": {"cell": {"a": 5.986, "b": 7.166, "c": 8.467, "alpha": 84.48, "beta": 80.77, "gamma": 71.25}, "sites": [["C", "2i", 0.0252, 0.1388, 0.3188], ["C", "2i", 0.0538, 0.6624, 0.6693], ["C", "2i", 0.3006, 0.74, 0.7969], ["H", "2i", 0.0198, 0.4324, 0.382], ["H", "2i", 0.1263, 0.0414, 0.7898], ["H", "2i", 0.1768, 0.0269, 0.3588], ["H", "2i", 0.4476, 0.7313, 0.8589], ["B", "2i", 0.402, 0.3688, 0.7608], ["N", "2i", 0.1318, 0.9051, 0.7619], ["N", "2i", 0.2573, 0.5884, 0.7419], ["Cl", "2i", 0.2551, 0.251, 0.9363], ["Cl", "2i", 0.2942, 0.6513, 0.2042], ["Cl", "2i", 0.4097, 0.2437, 0.5769]], "relaxed_in": "r²SCAN+rVV10", "starting_structure": "a measured one from the Crystallography Open Database"}, "values": {"host_band_gap_eV": 7.63, "stable_charges": [1, -1], "transition_levels": [{"charges": "+1/-1", "above_valence_band_eV": 3.89, "below_conduction_band_eV": 3.74}]}, "ground_state": {"method": "r²SCAN+rVV10", "program": "our DFT code", "energy_above_hull_meV_per_atom": 143, "magnetic_order": "none"}, "notes_on_the_results": {"notes": ["VASP then ran DD-RSH-CAM on three of the defect's structures and on the perfect cell, with the atoms held. Those are the states that were stable in r²SCAN or might become so, and the hybrid hasn't tested any other charge. The valence-band top is the perfect cell's highest level, moved by r²SCAN's step from its k-point to the true top, and the gap of 7.6 eV is DD-RSH-CAM's by our DFT code. DD-RSH-CAM's share of exact exchange falls from 100% at short range to 37% at long range, which is the inverse of the crystal's electronic permittivity, and is half way between at 0.4 Å.", "As the Fermi level rises through the gap, the defect's charge goes from +1 to −1. (+1/−1) lies 3.89 eV above the valence-band top and 3.74 eV below the conduction-band bottom. It takes more than one electron at once (negative U), and there the charge 0 lies 0.52 eV higher.", "Counting from the valence-band top, the study from r²SCAN+rVV10's energies, in HSE06's gap of 5.7 eV, has (+1/−1) at 2.86 eV. That puts (+1/−1) 2.83 eV below HSE06's conduction-band bottom.", "At a charge of +1, its nearest B (at first 1.87 Å away) moves about 0.55 Å outwards. At a charge of −1, one H atom nearby moves 2.5 Å, into the empty site, and then has 1 B at 1.20 Å, while one other H atom moves 2.0 Å towards the site.", "At a charge of −1, DD-RSH-CAM leaves a force of 0.9 eV/Å, net of any in the perfect cell, on an atom, so that state might gain up to some tenths of an eV by relaxing.", "It didn't settle on every site, so a lower one may have been missed."]}, "run_times": {"this_property": ["Our DFT code, r²SCAN DFPT permittivity and Born charges with their ground state (26 atoms, 32 k-points, further k-points of its own for the field's response): 15 s on 16 vCPUs (Intel Xeon).", "Our DFT code, RPA@r²SCAN dielectric matrix at one q-point with its ground state (26 atoms, 2 k-points, 1,414 empty bands, 150 eV screening cutoff): 39 s on 16 vCPUs (Intel Xeon).", "Our DFT code, DD-RSH-CAM single point (26 atoms, 18 k-points): 83 s on 16 vCPUs (Intel Xeon).", "Our DFT code, DD-RSH-CAM's screened stand-in single point with band energies (26 atoms, 18 k-points, bands at 2 k-points): 1.8 min on 16 vCPUs (Intel Xeon).", "Our DFT code, r²SCAN single point (26 atoms, 32 k-points): 13 s on 4 vCPUs (AMD EPYC).", "Our DFT code, r²SCAN single point (26 atoms, 140 k-points): 17 s on 16 vCPUs (AMD EPYC).", "Our DFT code, r²SCAN single point with band energies, 4 runs (26 atoms): from 7 s (32 k-points, bands at 31 k-points) to 13 s (32 k-points, bands at 131 k-points) on 16 vCPUs, summing to 38 s.", "Our DFT code, HSE06 single point with band energies (26 atoms, 18 k-points, bands at 2 k-points): 1.8 min on 16 vCPUs (Intel Xeon).", "Our DFT code, r²SCAN DFPT Γ-point phonons, permittivity and Born charges with their ground state (26 atoms, 32 k-points, further k-points of its own for the field's response): 63 s on 16 vCPUs (Intel Xeon).", "pydefect, finite-size charge corrections, 12 runs: 2 to 3 s each on 4 vCPUs (AMD EPYC), summing to 26 s.", "Its runs, timed or not, include those on the perfect crystal, and the semilocal search for the defect's structures."]}}